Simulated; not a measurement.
{"formula": "CdGeN2", "space_group": "Pna2_1", "property": "lattice thermal conductivity", "of": {"temperature_K": 600}, "method": {"name": "the phonons' Boltzmann equation with three-phonon, four-phonon and isotope scattering, and wave-like tunnelling between branches, on forces from r²SCAN", "program": "The DFT code, phono3py 4.13 and FourPhonon 1.3, with our own scripts for the force constants", "known_error": "In our test of r²SCAN near 300 K on 44 crystals that are bonded in three dimensions, it lay typically 13% above single crystals' measured values and 50% above polycrystals', and one in ten was off by a factor of 2."}, "notes": ["The crystal is taken as perfectly ordered, and any mixing of its elements on one kind of site, as in a solid solution, would usually lower the conductivity, and greatly if their masses differ widely.", "The conductivity is a mean over directions, for the perfect lattice as it is at 0 K, whether or not that survives to this temperature.", "The force constants were fitted to the forces in 86 randomly displaced supercells, with Born charges found by perturbation theory with r²SCAN.", "The strongest bonds set the cubic forces' share, which says little of a loosely held atom.", "The carriers' medians are weighted by the heat that each mode carries, and that of the free path needn't be the product of the other two. These medians follow whichever modes still carry the heat, so more scattering can raise them.", "Branches are counted from the lowest at each wavevector.", "The phonons' mesh has 441 wavevectors, and a listed mode's share of the heat is that of all its equivalent wavevectors together. The modes nearest Γ also stand for the longer waves that the mesh misses, so their shares, and those of the lowest frequencies, depend on the mesh.", "Tunnelling between branches is in the conductivity, and is left out of the shares of the heat and of the medians.", "The grains' walls are taken to scatter every phonon. The values by axis within one grain have the bulk crystal's tunnelling.", "Wavevectors q are in the reciprocal axes of the conventional cell.", "The remaining notes are on the crystal's structure and ground state.", "The gap in r²SCAN is typically 20 to 30% too narrow, by our tests."], "structure": {"cell": {"a": 5.613, "b": 6.891, "c": 5.425}, "sites": [["Cd", "4a", 0.0789, 0.1236, 0], ["Ge", "4a", 0.0662, 0.6254, 0.0033], ["N", "4a", 0.0475, 0.5928, 0.3435], ["N", "4a", 0.1143, 0.1576, 0.4151]], "relaxed_in": "r²SCAN", "starting_structure": "a calculated one from the Materials Project"}, "values": {"conductivity_W_per_m_K": 11, "conductivity_by_axis_W_per_m_K": {"a": 10, "b": 12, "c": 12}, "isotopically_pure_conductivity_W_per_m_K": 11, "conductivity_in_100_nm_grains_W_per_m_K": 4.6, "conductivity_by_axis_within_one_100_nm_grain_W_per_m_K": {"a": 4.2, "b": 4.9, "c": 4.7}, "frequency_below_which_heat_is_carried_in_100_nm_grains_cm-1": {"50%": 67, "90%": 222}, "percent_of_heat_by_the_lowest_three_branches_in_100_nm_grains": 69, "lattice_thermal_diffusivity_mm2_per_s": 3.9, "isochoric_heat_capacity_MJ_per_m3_K": 2.88, "heat_carriers": {"median_free_path_nm": 200, "median_speed_km_per_s": 3.1, "median_lifetime_ps": 49, "percent_of_heat_capacity_that_carries_half_the_heat": 0.28}, "frequency_below_which_heat_is_carried_cm-1": {"50%": 50, "90%": 108}, "percent_of_heat_by_frequency_cm-1": {"0 to 25": 11, "25 to 50": 39, "50 to 75": 31, "75 to 100": 8, "100 to 125": 3, "125 to 150": 1, "150 to 175": 0, "175 to 200": 1, "200 to 225": 2, "over 225": 4}, "percent_of_heat_by_branch": {"1": 33, "2": 28, "3": 26, "4": 1, "5": 1, "6": 1, "7 to 48": 11}, "modes_that_carry_the_most_heat": [{"branch": 3, "at": "q = (0, 1/7, 0)", "equivalent_wavevectors": 2, "frequency_cm-1": 43, "speed_km_per_s": 6.1, "lifetime_ps": 110, "percent_of_heat": 5.3}, {"branch": 3, "at": "q = (0, 0, 1/9)", "equivalent_wavevectors": 2, "frequency_cm-1": 46, "speed_km_per_s": 6.6, "lifetime_ps": 73, "percent_of_heat": 4.2}, {"branch": 3, "at": "q = (0, 1/7, 1/9)", "equivalent_wavevectors": 4, "frequency_cm-1": 61, "speed_km_per_s": 6.0, "lifetime_ps": 46, "percent_of_heat": 3.9}, {"branch": 1, "at": "q = (1/7, 1/7, 1/9)", "equivalent_wavevectors": 8, "frequency_cm-1": 39, "speed_km_per_s": 3.0, "lifetime_ps": 77, "percent_of_heat": 3.2}, {"branch": 3, "at": "q = (1/7, 0, 0)", "equivalent_wavevectors": 2, "frequency_cm-1": 51, "speed_km_per_s": 5.6, "lifetime_ps": 56, "percent_of_heat": 3.1}, {"branch": 3, "at": "q = (1/7, 0, 1/9)", "equivalent_wavevectors": 4, "frequency_cm-1": 63, "speed_km_per_s": 5.3, "lifetime_ps": 39, "percent_of_heat": 3.1}, {"branch": 1, "at": "q = (0, 0, 1/9)", "equivalent_wavevectors": 2, "frequency_cm-1": 19, "speed_km_per_s": 2.8, "lifetime_ps": 280, "percent_of_heat": 3.0}, {"branch": 2, "at": "q = (0, 1/7, 1/9)", "equivalent_wavevectors": 4, "frequency_cm-1": 34, "speed_km_per_s": 3.5, "lifetime_ps": 92, "percent_of_heat": 2.7}], "heat_capacity_weighted_anharmonic_linewidth_percent_of_frequency": 1.7, "cubic_forces_at_classical_thermal_displacements_percent_of_harmonic": 21, "four_phonon_percent_of_heat_carrying_phonons_scattering": 9, "tunnelling_percent_of_conductivity": 2}, "ground_state": {"method": "r²SCAN", "program": "dft", "energy_above_hull_meV_per_atom": 0, "magnetic_order": "none"}, "notes_on_the_results": {"notes": ["The conductivity would be 9% higher without four-phonon scattering, and unchanged in the relaxation-time approximation.", "Our own correction for the longest sound waves, which phono3py's mesh samples poorly, gives 21% of the conductivity.", "Tunnelling isn't calculated again for the mean values without four-phonon scattering, with one isotope of each element and in grains, but is held at 0.23 W/(m K).", "By the fitted force constants, the lowest optical mode at Γ is 89 cm⁻¹, moving the atoms mostly along a, with 91% of its kinetic energy on Cd; and the lowest mode of the waves that double the cell, at q = (0, 0, 1/2), is 73 cm⁻¹, moving the atoms mostly along a, with 76% of its kinetic energy on Cd and 16% on Ge.", "A separate calculation of its harmonic spectrum, by frozen waves, found no imaginary mode at its own wavevectors."]}, "run_times": {"this_property": ["Drawing of randomly displaced supercells: 2 s on 4 vCPUs (AMD EPYC).", "r²SCAN single point, 88 runs: from 9 s (64 atoms, 6 k-points) to 44 s (80 atoms, 12 k-points) on 16 vCPUs (AMD EPYC), summing to 28 min.", "r²SCAN single point, 2 runs (48 atoms, 9 k-points): 25 s each on 4 vCPUs (AMD EPYC).", "r²SCAN DFPT permittivity and Born charges with their ground state (16 atoms, 120 k-points, further k-points of its own for the field's response): 84 s on 16 vCPUs (AMD EPYC).", "phono3py and FourPhonon, phonon Boltzmann transport with three-phonon scattering and randomly sampled four-phonon processes, after a fit of force constants to given forces (16 atoms, 441 three-phonon q-points): 2.9 min on 16 vCPUs (Intel Xeon).", "Together these used 8.8 vCPU-hours."]}}